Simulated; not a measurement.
{"formula": "PdPtCl6", "space_group": "C2/m", "property": "spin–orbit splittings at the band edges", "method": {"name": "r²SCAN with spin–orbit coupling", "program": "dft", "known_error": "In our tests on 11 semiconductors with no atom heavier than tellurium, r²SCAN's split-off energies were typically 5% under the measured ones (in Carrier and Wei, arXiv:cond-mat/0403409), while its gaps are usually too narrow, and its spin splittings have had only one test against measurement (Sakano et al., arXiv:1205.3005)."}, "notes": ["The bands, and so the gap, were made self-consistent with spin–orbit coupling, with no atom moved.", "The crystal has an inversion, which with time reversal keeps every level twofold, so no band's spins are split.", "Coordinates of k are in the reciprocal axes of the conventional cell."], "caution": "The crystal's structure or ground state is in some doubt; see the notes after the results.", "structure": {"cell": {"a": 6.263, "b": 9.95, "c": 6.884, "beta": 123.27}, "sites": [["Pd", "2a", 0, 0, 0], ["Pt", "2c", 0, 0, 0.5], ["Cl", "4i", 0.4484, 0, 0.7251], ["Cl", "8j", 0.0018, 0.1588, 0.2494]], "relaxed_in": "r²SCAN+rVV10", "starting_structure": "a calculated one from the Alexandria database"}, "values": {"r²SCAN_gap_without_the_coupling_eV": 0.58, "r²SCAN_gap_with_the_coupling_eV": 0.61, "valence_top_at": "near k = (0.51, 0.03, 0.01)", "conduction_bottom_at": "near k = (0.01, 0.56, −0.49)", "valence_spin_splitting_meV": 0, "valence_spin_splitting_coefficient_α_eV_Å": 0, "conduction_spin_splitting_meV": 0, "conduction_spin_splitting_coefficient_α_eV_Å": 0}, "ground_state": {"method": "r²SCAN+rVV10", "program": "dft", "energy_above_hull_meV_per_atom": 30, "magnetic_order": "none"}, "notes_on_the_results": {"notes": ["Without the coupling, neither edge is a threefold level that lies clear of the other bands, so no split-off energy is given.", "The remaining notes are on the crystal's structure and ground state.", "The crystal's relaxation moved far from the starting structure.", "The crystal lies 30 meV per atom above another structure of this formula, one from our own calculations in space group C2/c.", "In our tests on compounds of Rh, Ir, Pd, Pt or Au with oxygen or a halogen, so narrow a gap in r²SCAN+rVV10 was typically 45 to 65% narrower than HSE06's, which may itself be too wide."]}, "run_times": {"this_property": ["r²SCAN single point, 2 runs (8 atoms): 7 s (63 k-points) and 15 s (216 k-points) on 4 vCPUs (Intel Xeon).", "r²SCAN single point with band energies (8 atoms, 135 k-points, bands at 217 k-points): 11 s on 16 vCPUs (Intel Xeon).", "r²SCAN single point with band energies, 2 runs (8 atoms, 135 k-points): 15 s (bands at 17 k-points) and 19 s (bands at 70 k-points) on 4 vCPUs (Intel Xeon).", "r²SCAN+SOC single point with band energies (8 atoms, 84 k-points, with a search for the band edges over many further k-points): 17 s on 16 vCPUs (Intel Xeon).", "Together these used 11 vCPU-minutes."]}}